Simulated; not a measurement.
{"formula": "FeBO3", "space_group": "R-3c", "property": "the gap and the moments in HISS, a hybrid with two range separations", "method": {"name": "a middle-range hybrid, starting from the crystal as relaxed in r²SCAN+U (U = 2.5 eV on Fe)", "program": "dft", "run_in": "HISS", "in_general": "HISS has exact exchange only at middle range (Lucero et al., 2012). Spin–orbit coupling and zero-point motion are left out. Allowing for those, in our tests it usually beat HSE06 in main-group semiconductors above 1.5 eV (tetrahedral ones mostly within 0.3), copper and silver halides, and wide-gap ionic crystals, though there it stays too narrow. Narrower gaps were too wide, and transition-metal oxides' by up to 3 eV. The DFT code gives the levels and the moments, and our own scripts find the band edges among them.", "caveats": ["The authors of HISS fitted its three parameters partly to the band gaps of a small set of solids, and this crystal may have been among them."]}, "notes": ["The DFT code calculated the crystal as relaxed in r²SCAN+U, with no atom moved and in its magnetic order, in HISS, which has exact exchange only at middle range, on PBE: at most 36%, where two electrons are 0.8 Å apart, and none where they meet or are far apart."], "structure": {"cell": {"a": 4.633, "c": 14.535}, "sites": [["Fe", "6b", 0, 0, 0], ["B", "6a", 0, 0, 0.25], ["O", "18e", 0.2972, 0, 0.25]], "relaxed_in": "r²SCAN+U (U = 2.5 eV on Fe)", "starting_structure": "a measured one from the Crystallography Open Database"}, "values": {"band_gap_by_HISS_in_eV": 4.72, "excess_of_the_least_direct_gap_over_the_band_gap_by_HISS_in_eV": 0}, "notes_on_the_results": {"notes": ["Band gap (HISS): 4.72 eV, direct, at the zone-boundary point k = (0.5, 0, 0.5). r²SCAN+U's own gap is 2.63 eV, and direct. Here k is in the reciprocal axes of the conventional cell.", "Moments in HISS: Fe 4.17 (4.05 before) μB, with a net moment of 0.00 μB per formula unit."]}, "run_times": {"this_calculation": ["HISS single point with band energies (10 atoms, 108 k-points, bands at 4 k-points, spin-polarised): 55 s on 16 vCPUs (AMD EPYC)."]}}